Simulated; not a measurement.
{"property": "core-level binding energies and their shifts (XPS)", "surface": "bare CoSi₂(111), ending in a Si–Co–Si trilayer", "species": "SO2 (sulfur dioxide), adsorbed whole. Its S is bonded to 1 Co of the surface; 2 of its O are each bonded to 1 Si of the surface.", "structure_from": "r²SCAN+rVV10 in our DFT code relaxed it, after a search with a learned potential. It's the lowest structure found in which the adsorbate stays whole, and its reactions, which may lead lower, weren't searched for. In that functional it lies at -2.58 eV from the clean slab and the free adsorbate.", "series": ["Core levels after adsorption of SO2 on bare silicides and aluminides, changing the compound"], "slab": "The slab was cut from the bulk crystal, with 3 Si–Co–Si trilayers. The lowest is held at the bulk's places. Here its cell has 54 Si, 27 Co, 2 O and S in all, on 1.10 nm², which makes 0.91 of the added species per nm².", "definition": "A binding energy is the energy that takes one electron out of that atom's core shell, with the other electrons relaxed and the nuclei held, as in the main line of an X-ray photoelectron spectrum (XPS). It counts from the Fermi level. For a shift from a gas, the clean face's work function is added. A shift is this line less the other, so that a positive one is a higher binding energy. Its initial-state part is the change in the depth of the shell's Kohn–Sham level without a hole, and its final-state part is the rest, which is negative where the hole is better screened. Satellites, multiplets and vibrations are left out.", "method": "Plane-wave PAW DFT in VASP 6.6.1, in r²SCAN, RPBE and PBEsol, all on that one structure, with a cutoff of 450 eV, real-space projectors, Gaussian smearing of 0.15 eV, a shifted 3×3 mesh, and the Coulomb kernel cut off across the vacuum. The PAW files are Si_GW, Co, O and S_GW. Each energy is the difference of two self-consistent total energies, with and without the hole (ΔSCF). The hole is spherical and has no spin, and the rest of the core is frozen. The runs have no spin. The electron goes to the Fermi level. Our own classical correction, for a charge and its mirror image with the calculated dipole, takes out the repulsion of the hole's periodic images. Charges are Bader's, from critic2, and count the hole's own. They're only a rough guide to a shift, since a hole makes its atom's basin swell, and the border between two atoms of one element moves easily. So a species' gain of Bader electrons overstates what the hole draws from the slab, most of all where its atom is bonded to the surface. A bond here is a distance within about 0.4 Å of the sum of two covalent radii.", "scale": "The calculation gives only differences, so each functional is made to match one measured line of each element, which no shift depends on: S 2p3/2 at 170.2 eV in H2S gas (as given by Jolly, 1980); O 1s at 539.9 eV in H2O gas (as given by Ozaki et al., 2016); Co 2p3/2 at 778.06 eV from the Fermi level in CoTe₂ (as given by Shelke et al., 2025); Si 2p3/2 at 107.1 eV in SiH4 gas (our estimate from the 107.3 eV that Ozaki et al., 2016 give for Si 2p, which we take for the doublet's centre).", "known_errors": "Our lab check was on faces of metals, clean and with atoms or small molecules. r²SCAN missed 19 measured shifts of the substrate's own top atoms by 0.07 eV on average, or 20% of their mean size (RPBE by 0.06 eV and PBEsol by 0.06 eV), and by 0.1 at most, and had the right sign in 15 of the 15 of 0.2 eV or more. It missed 34 binding energies by 0.20 eV on average, or 0.05% (RPBE by 0.26 eV and PBEsol by 0.27 eV), and by 0.7 at most. In a change of those from one species or surface to another it missed by 0.29 eV, or 23% of the changes' mean size. That met our own marks. It had no case like this one, with such a species on this sort of substrate, so these values' errors may be larger. The scale of Co is set in a metallic crystal, and carries over to other materials less well. On such scales r²SCAN's binding energies of gases were off from measurements by -0.1 to +0.1 eV for Sn, -1.2 to -0.3 eV for Ti, -1.1 to -0.3 eV for Cr, +0.3 to +0.4 eV for Fe and +0.2 to +0.9 eV for Co (at most 0.3%), and no other element was tested. A distance between such a line and another element's has that error too, and shifts between like compounds should be surer. On the molecules by which we chose the PAW files, r²SCAN's shifts differed on average from those of all-electron PySCF, whose whole core relaxes, by 0.29 eV for S (6%; 6 molecules; 0.05 eV in the final-state part alone), 0.03 eV for O (2%; 8 molecules; 0.05 eV in the final-state part alone), 0.04 eV for Co (5%; 2 molecules; 0.17 eV in the final-state part alone) and 0.18 eV for Si (7%; 6 molecules; 0.11 eV in the final-state part alone). In tests on Al, Cu or Ru, a line moved by 0.02 eV on average and 0.07 at most with the holes twice as far apart, at the same coverage (6 holes, in PBEsol); by 0.01 eV on average and 0.02 at most with a finer k-mesh (6 holes, in PBEsol); by 0.04 eV on average and 0.14 at most with a cutoff of 600 eV and exact projectors (6 holes, in r²SCAN). At the top of a tall species the holes' distance moved one by 0.11 eV. No thicker slab of a metal was tested. No shift of a surface species from a free molecule was checked against measurements, and such a one also has the error of the face's vacuum level. The lines are for this coverage, and include the field of the species in the other cells. In three PBEsol tests outside metals, a quarter of the coverage moved a line by 0.14 to 0.37 eV, or 14 to 27% of the species' change to the vacuum level. A line also depends on its structure: bonds 0.02 Å shorter moved one molecule's Hf 4f by 0.22 eV.", "substrate": {"about": "Its own lines are of a hole in a supercell of 81 atoms of the bulk crystal, at the slab's calculated lattice. The scales' crystals have lattices of their own, so even a pure metal's line can differ a little from the one that sets its scale.", "binding_energy_eV": {"Co 2p3/2": {"r²SCAN": 778.54, "RPBE": 778.61, "PBEsol": 778.59}, "Si 2p3/2": {"r²SCAN": 99.39, "RPBE": 99.5, "PBEsol": 99.58}}, "clean_face's_work_function_eV": {"r²SCAN": 5.29, "RPBE": 5.06, "PBEsol": 5.2}, "work_function_with_the_species_in_r²SCAN_eV": 5.29}, "lines": [{"line": "S 2p3/2", "atom": "S1", "which_is": "S in SO2, bonded to 2 O, and to Co of the surface", "atoms_like_it_with_itself": 1, "bond_lengths_ang": {"O": [1.63, 1.63], "surface Co": [2.15]}, "height_over_the_clean_face's_outermost_heavy_atom_ang": 1.5, "binding_energy_eV": {"r²SCAN": 164.94, "RPBE": 164.86, "PBEsol": 164.89}, "shifts": [{"from": "free SO2's S bonded to 2 O", "eV": {"r²SCAN": -4.51, "RPBE": -4.52, "PBEsol": -4.44}, "initial-state_part_in_r²SCAN_eV": -0.29, "final-state_part_in_r²SCAN_eV": -4.22}], "in_r²SCAN": {"bader_charge_without_and_with_the_hole_e": [1.21, 0.79], "species'_gain_of_bader_electrons_with_the_hole": 0.79, "correction_for_the_hole's_images_already_included_eV": 0.0}}, {"line": "O 1s", "atom": "O2", "which_is": "O in SO2, bonded to S, and to Si of the surface", "atoms_like_it_with_itself": 2, "bond_lengths_ang": {"S": [1.63], "surface Si": [1.75]}, "height_over_the_clean_face's_outermost_heavy_atom_ang": 1.6, "binding_energy_eV": {"r²SCAN": 531.21, "RPBE": 531.18, "PBEsol": 531.32}, "shifts": [{"from": "free SO2's O bonded to S", "eV": {"r²SCAN": -3.37, "RPBE": -3.5, "PBEsol": -3.41}, "initial-state_part_in_r²SCAN_eV": 0.26, "final-state_part_in_r²SCAN_eV": -3.63}], "in_r²SCAN": {"bader_charge_without_and_with_the_hole_e": [-1.32, -0.83], "species'_gain_of_bader_electrons_with_the_hole": 0.6, "correction_for_the_hole's_images_already_included_eV": -0.01}}, {"line": "Co 2p3/2", "atom": "Co3", "which_is": "surface Co bonded to 7 Si, and to S of the species", "atoms_like_it_with_itself": 1, "bond_lengths_ang": {"Si": "2.28 to 2.36", "species S": [2.15]}, "height_over_the_clean_face's_outermost_heavy_atom_ang": -0.6, "binding_energy_eV": {"r²SCAN": 778.69, "RPBE": 778.74, "PBEsol": 778.74}, "shifts": [{"from": "the substrate's own line", "eV": {"r²SCAN": 0.15, "RPBE": 0.14, "PBEsol": 0.15}, "initial-state_part_in_r²SCAN_eV": 0.2, "final-state_part_in_r²SCAN_eV": -0.05}], "in_r²SCAN": {"bader_charge_without_and_with_the_hole_e": [-0.95, -0.7], "correction_for_the_hole's_images_already_included_eV": 0.0}}, {"line": "Si 2p3/2", "atom": "Si4", "which_is": "surface Si bonded to 3 Co and 2 Si, and to O of the species", "atoms_like_it_with_itself": 2, "bond_lengths_ang": {"Co": [2.26, 2.27, 2.33], "Si": [2.56, 2.59], "species O": [1.75]}, "height_over_the_clean_face's_outermost_heavy_atom_ang": 0.0, "binding_energy_eV": {"r²SCAN": 99.73, "RPBE": 99.79, "PBEsol": 99.87}, "shifts": [{"from": "the substrate's own line", "eV": {"r²SCAN": 0.34, "RPBE": 0.29, "PBEsol": 0.3}, "initial-state_part_in_r²SCAN_eV": 0.31, "final-state_part_in_r²SCAN_eV": 0.03}], "in_r²SCAN": {"bader_charge_without_and_with_the_hole_e": [1.13, 0.31], "correction_for_the_hole's_images_already_included_eV": 0.0}}], "agreement_of_the_functionals": {"shifts_whose_sign_they_agree_on": 4, "shifts_whose_sign_they_disagree_on": 0, "their_mean_span": "0.07 eV, or 3% of the shifts' mean size"}, "clean_face's_top_atoms'_binding_energies_in_r²SCAN_eV": ["Si bonded to 3 Co and 3 Si, 0.0 Å deep: 98.54", "Co bonded to 7 Si, 0.7 Å deep: 778.24", "Si bonded to 4 Co and 3 Si, 1.4 Å deep: 99.23", "Si bonded to 4 Co, 2.9 Å deep: 99.33"], "structure": {"about": "In Å, with z along the outward normal. The atoms with lines are numbered, and the rest of the species and the slab's nearest atoms follow.", "cell_ang": [[11.259, 0.0, 0.0], [-5.629, 9.75, 0.0], [0.0, 0.0, 20.0]], "atoms": ["S1 0.00 0.00 0.00", "O2 1.48 -0.68 0.10", "Co3 -0.23 -0.14 -2.14", "Si4 1.77 -1.18 -1.55", "O 0.15 1.62 0.10", "Si -0.13 2.12 -1.56", "Co 1.72 -3.33 -2.23", "Co 3.60 -0.09 -2.35", "Si -2.16 -1.25 -1.60", "Si -2.05 0.99 -2.99", "Si -0.17 -2.28 -2.99", "Si 1.66 0.95 -2.96", "Si -0.18 -0.11 -4.50", "Si 3.61 -2.29 -3.00", "Co 1.72 3.16 -2.35", "Co -2.02 3.15 -2.24"]}, "run_times": ["the ground state of a slab in VASP, in PBEsol and then RPBE and then r²SCAN (84 atoms): 1,656 s on 16 vCPUs (AMD EPYC).", "a core hole of a slab in VASP, in PBEsol and then RPBE and then r²SCAN, 4 runs (84 atoms): 1,305 to 1,427 s each on 16 vCPUs (AMD EPYC)."]}